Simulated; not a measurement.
{"formula": "LaNi2P2", "space_group": "P4/nmm", "property": "plasma frequency and Fermi velocity", "method": {"name": "r²SCAN", "program": "The DFT code and BoltzTraP2 26.3.1", "known_error": "In our tests on 28 metals, its plasma frequencies missed the measured ones by 13% in the median and were mostly too high, most of all in the magnets Fe and FeSn, at 1.7 and 2.6 times the measured."}, "notes": ["BoltzTraP2 interpolated the bands from 312 irreducible k-points. The sums over the Fermi surface are at 300 K, without spin–orbit coupling. The plasma frequency is Drude's, unscreened. All electrons are taken to have one mean free path λ, which isn't calculated. Correlations that make electrons heavier are left out."], "structure": {"origin_choice": 2, "cell": {"a": 4.093, "c": 9.209}, "sites": [["La", "2c", 0.25, 0.25, 0.2507], ["Ni", "2a", 0.75, 0.25, 0], ["Ni", "2c", 0.25, 0.25, 0.6098], ["P", "2b", 0.75, 0.25, 0.5], ["P", "2c", 0.25, 0.25, 0.8737]], "relaxed_in": "r²SCAN", "starting_structure": "a calculated one from the Alexandria database"}, "values": {"plasma_frequency_eV": 3.58, "rms_fermi_velocity_1e5_m_per_s": 4.39, "resistivity_times_mean_free_path_1e-16_ohm_m2": 18.1, "lowest_plasma_frequency_eV": 2.52, "highest_plasma_frequency_eV": 4.0, "resistivity_times_mean_free_path_along_best_axis_1e-16_ohm_m2": 14.2, "resistivity_times_mean_free_path_along_worst_axis_1e-16_ohm_m2": 40.0}, "ground_state": {"method": "r²SCAN", "program": "dft", "energy_above_hull_meV_per_atom": 9, "magnetic_order": "none"}, "notes_on_the_results": {"notes": ["The plasma frequency is 4.00 eV in the ab plane and 2.52 along c, with a root mean square of 3.58. On their own k-mesh, these sums have 0.39 states per eV and atom at the Fermi level.", "The resistivity times λ is 14.2 × 10⁻¹⁶ Ω m² in the ab plane and 40.0 along c, with a harmonic mean of 18.1."]}, "run_times": {"this_property": ["r²SCAN single point with band energies (10 atoms, 294 k-points, bands at 60 k-points): 22 s on 4 vCPUs (Intel Xeon).", "r²SCAN single point with band energies, 4 runs (10 atoms, 294 k-points): from 9 s (bands at 135 k-points) to 18 s (bands at 320 k-points) on 16 vCPUs (Intel Xeon), summing to 57 s.", "BoltzTraP2, band interpolation and Boltzmann transport, 3 runs (10 atoms, 6 bands): from 4 s (60 irreducible k-points) to 6 s (135 irreducible k-points) on 4 vCPUs (AMD EPYC), summing to 15 s.", "Together these used 18 vCPU-minutes."]}}